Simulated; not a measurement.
{"series": "decomposition of an adsorbed fragment, as the site changes (reaction: SiHCl* → SiH* + Cl*; crystal: Si₀.₅Ge₀.₅; face: (001)-2×1; cover of the other sites: none; strain: that of growth on Si)", "what_changes": "the site", "about": "These values are gathered from the members' own records, and the series may have further members that aren't given here. A pair of members is compared in the methods that have both. The methods disagree on it if two put it in opposite orders, each by more than any stated margin, and it's otherwise too close to tell if one is within that margin. Signs are counted likewise. A percentage is null where the mean size is within the margin. Agreement between methods doesn't show that they're right.", "quantities": [{"quantity": "the reaction energy, in eV", "methods_and_checks": ["Plane-wave PAW DFT on slabs in the DFT code, with no zero-point terms. A learned potential proposed the structures, r²SCAN+rVV10 converged them, and any other method is a single point on those. This sort of step missed our check against measurements. Against a barrier that we estimated from the measured lifetime of SiH₃ on Si(001) and an assumed prefactor, with zero-point terms added and the lowest of our mechanisms, r²SCAN+rVV10 was 0.34 eV too low (36% of its size). On the same structures the error was 0.34 eV (37%) in HSE06-D3(BJ), 0.53 eV (56%) in rev-vdW-DF2, 0.40 eV (43%) in RPBE. RPBE has no dispersion term, so can put a state that dispersion binds, as it does a large adsorbed molecule, far too high. The methods' agreement is therefore also counted without it."], "members": [{"member": "bridging neighbouring atoms of two dimers in one row (Si and Si)", "note": "Its own record lists a doubt.", "r²SCAN+rVV10": 0.04, "HSE06-D3(BJ)": 0.2, "rev-vdW-DF2": 0.3, "RPBE": 0.35}, {"member": "bridging the two atoms of one dimer (Si and Si)", "note": "Its own record lists a doubt.", "r²SCAN+rVV10": 0.01, "HSE06-D3(BJ)": 0.1, "rev-vdW-DF2": -0.05, "RPBE": 0.05}], "agreement": {"margin": 0.03, "all methods but RPBE": {"on_each_member's_sign": {"agree": 1, "disagree": 1}, "on_each_pair's_order": {"agree": 0, "disagree": 0, "too_close_to_tell": 1}}, "all methods": {"on_each_member's_sign": {"agree": 1, "disagree": 1}, "on_each_pair's_order": {"agree": 0, "disagree": 0, "too_close_to_tell": 1}}, "HSE06-D3(BJ) against r²SCAN+rVV10": {"on_each_member's_sign": {"agree": 1, "disagree": 0, "too_close_to_tell": 1}, "on_each_pair's_order": {"agree": 0, "disagree": 0, "too_close_to_tell": 1}, "mean_difference": 0.125, "mean_absolute_difference_as_percent_of_the_mean_size": null, "mean_absolute_difference_in_changes_between_members_as_percent_of_their_mean_size": null}, "rev-vdW-DF2 against r²SCAN+rVV10": {"on_each_member's_sign": {"agree": 1, "disagree": 0, "too_close_to_tell": 1}, "on_each_pair's_order": {"agree": 0, "disagree": 0, "too_close_to_tell": 1}, "mean_difference": 0.1, "mean_absolute_difference_as_percent_of_the_mean_size": null, "mean_absolute_difference_in_changes_between_members_as_percent_of_their_mean_size": null}, "RPBE against r²SCAN+rVV10": {"on_each_member's_sign": {"agree": 1, "disagree": 0, "too_close_to_tell": 1}, "on_each_pair's_order": {"agree": 0, "disagree": 0, "too_close_to_tell": 1}, "mean_difference": 0.175, "mean_absolute_difference_as_percent_of_the_mean_size": null, "mean_absolute_difference_in_changes_between_members_as_percent_of_their_mean_size": null}}}]}